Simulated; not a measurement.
{"formula": "Ga2S3", "space_group": "Cc", "property": "relaxed structure and ground state", "method": {"name": "LDA", "program": "dft", "in_general": "The crystal is relaxed with density functional theory in a plane-wave PAW code, using LDA, the local density approximation, with spin. DFT starts from a learned potential's guess (PET-MAD or PET-OMat) where that lies near the starting structure, and from the starting structure too where the guess goes far. A few collinear magnetic orders are tried wherever a moment survives, and the relaxation keeps the starting symmetry unless such an order lowers it. All this is at 0 K, for perfectly ordered crystals, without zero-point energy, spin–orbit coupling, a Hubbard U or long-range dispersion forces.", "caveats": ["Its PAW files were made for PBE, and in tests two programs' LDA formation energies typically differed by 0.01 eV per atom, and by 0.02 in oxides."]}, "values": {"volume_Å3_per_atom": 20.44, "density_g_per_cm3": 3.83, "formation_energy_eV_per_atom": -0.696, "band_gap_eV": 1.76, "least_direct_gap_eV": 1.76, "magnetic_order": "none"}, "structure": {"cell": {"a": 10.929, "b": 6.293, "c": 6.935, "beta": 121.04}, "sites": [["Ga", "4a", 0, 0.0684, 0], ["Ga", "4a", 0.1589, 0.4038, 0.4919], ["S", "4a", 0.0221, 0.4196, 0.1067], ["S", "4a", 0.2092, 0.0833, 0.6352], ["S", "4a", 0.362, 0.3986, 0.1134]], "relaxed_in": "LDA", "starting_structure": "a measured one from the Crystallography Open Database", "before_relaxation": {"space_group": "Cc", "cell": {"a": 11.107, "b": 6.395, "c": 7.021, "beta": 121.17}, "sites": [["Ga", "4a", 0, 0.0679, 0], ["Ga", "4a", 0.1581, 0.4023, 0.4905], ["S", "4a", 0.0262, 0.416, 0.1072], ["S", "4a", 0.2053, 0.0861, 0.6318], ["S", "4a", 0.3625, 0.4075, 0.1157]]}}, "measured": ["Measured at 294 K: a = 11.107 Å, b = 6.395 Å, c = 7.021 Å and β = 121.17° (Zeitschrift für Kristallographie - New Crystal Structures 216, 327, 2001; COD 8101056). The relaxed volume is 4.2% smaller. In the measured cell, the relaxed fractional coordinates put every atom within 0.06 Å of its measured place."], "notes_on_the_results": {"notes": ["Relaxed Ga₂S₃: space group Cc, 10 atoms in the primitive cell, 20.44 Å³ per atom, 3.83 g/cm³", "Neighbours: Ga1 has 4 S at 2.19 to 2.31 Å [GaS₄ tetrahedron, angles 101 to 117°]. Ga2 has 4 S (1 at 2.19, 2 at 2.29 and 1 at 2.31 Å) [GaS₄ tetrahedron, angles 103 to 115°]. S1 has 3 Ga (1 at 2.29, 1 at 2.30 and 1 at 2.31 Å). S2 has 2 Ga at 2.19 Å (104° apart). S3 has 3 Ga (2 at 2.29 and 1 at 2.31 Å). The shortest Ga–Ga distance is 3.46 Å.", "Formation energy: −0.696 eV per atom, from α-Ga (space group Cmce) and orthorhombic S₈ (space group Fddd).", "Magnetism: no moments survive from a start with parallel spins.", "Band gap (LDA): 1.76 eV, direct, at Γ."]}, "run_times": {"this_calculation": ["LDA single point, 2 runs (10 atoms): 23 s (48 k-points, spin-polarised) and 30 s (200 k-points) on 4 vCPUs (Intel Xeon).", "LDA relaxation (10 atoms, 48 k-points, 6 steps): 23 s on 4 vCPUs (Intel Xeon).", "LDA single point with band energies, 2 runs (10 atoms, 48 k-points): 15 s (bands at 5 k-points) and 45 s (bands at 108 k-points) on 4 vCPUs (Intel Xeon).", "Together these used 9.1 vCPU-minutes."]}}